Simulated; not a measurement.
{"material": "amorphous Ge₇S₈₅Te₈", "family": "selector and phase-change alloys", "design": {"base": "S", "second": "Te", "second_percent": 8, "third": "Ge", "third_percent": 7, "fourth": null, "fourth_percent": 0}, "nominal_atomic_percent": {"Ge": 7.0, "S": 85.0, "Te": 8.0}, "method": "One cell of this glass, which learned potentials quenched from the melt and DFT then relaxed. One cell's values scatter about the glass's. The melts were cooled under a load, which was chosen to bring six trial glasses near their measured densities. So fast a quench leaves more disorder than a real glass has, and the composition may really crystallise or unmix. VASP then calculated the cells in r²SCAN+rVV10 at one k-point, without spin. A cell counts as relaxed if no force is over 0.15 eV/Å. A learned potential proposes how the ions follow a strain or a field, and directions in which it slides are pinned. That can leave one cell's modulus a fifth too high. The moduli are Voigt's averages, an upper bound. Neighbours are counted within 0.4 Å of the sum of their covalent radii but not across four-membered rings, and their means are over the atoms. The mean bond length averages each kind of bond's median. The formation energy is from the elements' crystals and molecules, whose runs had their own cutoff and k-meshes, with no correction. The electrons' responses are plain r²SCAN's. The spectrum is of independent electrons on a finer mesh, with the empty bands raised by HSE06's shift. Tauc's line is fitted where α is 100,000 to 400,000 per cm. The index is at 1550 nm, from that spectrum alone. The index leaves out the defects' absorption, below the Tauc gap or under 0.25 eV in r²SCAN. A nearly gapless cell's index can be a fifth from the others'.", "check_against_measurements": {"summary": "Against measurements on chalcogenide films and glasses, this method's mean error, and its root-mean-square error in a change, were: density 3% low and 4% (32 cases, and 1 with no value); Young's modulus 14% low and 20% (32 cases); index 7% high and 11% (18 cases); dielectric constant κ 4% high and 24% (8 cases, and 2 with no value); Tauc gap 22% low and 29% (27 cases). Over amorphous materials of all sorts, they were 1% high and 2% for 50 bond lengths, and 1% high and 13% for 53 coordination numbers. Between like materials the Tauc gap did no better than predicting no change. There were too few cases to judge dielectric constant κ. No formation energy or thermal conductivity was compared.", "properties": {"density": {"bar": "met", "least_change_taken_as_resolved": "10%"}, "Young's modulus": {"bar": "missed, with an error in a change of 20%, against a bar of 13% and 44% for predicting no change", "least_change_taken_as_resolved": "22%"}, "refractive index": {"bar": "missed, with an error in a change of 11%, against a bar of 3.5% and 22% for predicting no change", "least_change_taken_as_resolved": "13%"}, "mean bond length": {"bar": "missed, with an error in a change of 2.7% among films, against a bar of 2% and 22% for predicting no change", "least_change_taken_as_resolved": "4%"}, "mean coordination number": {"bar": "missed, with an error in a change of 13% (15% among films), against a bar of 10% and 69% for predicting no change", "least_change_taken_as_resolved": "17%"}}, "failed": {"Tauc gap, between like materials": "an error in a change of 29%, against a bar of 9% and 24% for predicting no change"}}, "atoms_in_the_cell": {"Ge": 7, "S": 85, "Te": 8}, "density_g_per_cm3": 2.436, "youngs_modulus_gpa": 10.293, "mean_coordination": 2.16, "mean_bond_length_angstrom": 2.172, "formation_energy_ev_per_atom": 0.019, "static_dielectric_constant": 5.452, "refractive_index": 2.166, "tauc_gap_ev": 2.1, "bulk_modulus_gpa": 7.729, "shear_modulus_gpa": 4.027, "electronic_dielectric_constant": 4.639, "hse06_gap_between_levels_at_gamma_ev": 2.243, "failures": [], "structure_from_the_learned_potential": {"cubic_cell_side_angstrom": 14.088, "positions_angstrom": {"Ge": [[12.168, 0.568, 6.222], [7.201, 12.581, 2.088], [2.263, 3.345, 5.255], [1.182, 5.248, 7.136], [6.862, 0.738, 4.505], [9.218, 2.121, 6.165], [7.382, 3.283, 13.76]], "S": [[3.759, 3.849, 10.674], [2.073, 7.106, 0.076], [12.239, 11.099, 8.641], [3.42, 1.445, 5.378], [11.368, 7.974, 9.889], [11.215, 12.781, 5.339], [13.801, 13.883, 7.553], [2.837, 10.923, 1.18], [8.377, 0.086, 5.969], [4.849, 10.6, 0.811], [0.59, 3.153, 6.697], [1.392, 12.64, 11.922], [7.065, 4.02, 1.734], [3.143, 5.235, 6.006], [3.921, 9.2, 4.13], [2.696, 11.096, 9.304], [10.985, 4.135, 11.805], [12.77, 7.275, 12.89], [1.888, 3.696, 9.901], [12.717, 5.199, 3.252], [5.741, 12.396, 0.364], [7.583, 8.671, 7.297], [2.621, 13.643, 13.132], [10.884, 1.847, 7.585], [13.805, 6.77, 6.427], [1.551, 3.506, 3.1], [9.289, 5.987, 8.479], [7.841, 8.17, 11.149], [7.687, 6.972, 2.672], [2.048, 12.917, 9.955], [8.519, 8.751, 3.148], [10.338, 10.943, 7.974], [7.901, 14.038, 11.321], [13.494, 5.393, 13.096], [9.302, 13.303, 10.001], [5.001, 3.894, 9.009], [12.685, 0.47, 13.567], [10.357, 10.48, 11.979], [5.982, 11.94, 8.021], [13.797, 8.675, 1.875], [7.72, 0.628, 2.437], [6.457, 11.724, 4.034], [6.534, 8.673, 12.614], [6.357, 2.908, 5.023], [11.816, 11.822, 11.977], [4.955, 7.35, 12.461], [5.661, 7.983, 6.941], [5.897, 6.674, 3.716], [2.056, 8.785, 12.973], [8.293, 9.685, 1.226], [2.406, 8.683, 5.428], [0.615, 5.374, 3.152], [12.792, 1.78, 4.413], [9.896, 2.471, 11.9], [0.725, 9.772, 4.909], [9.365, 2.248, 13.89], [13.337, 11.777, 1.13], [5.048, 13.818, 7.965], [2.646, 11.878, 2.936], [13.084, 7.963, 10.932], [11.056, 13.561, 13.013], [11.02, 1.725, 3.415], [3.394, 8.215, 11.474], [4.883, 7.298, 8.701], [8.855, 7.16, 6.766], [9.814, 3.167, 4.243], [5.222, 13.309, 4.496], [12.397, 9.936, 1.066], [4.281, 7.623, 2.85], [5.049, 0.506, 9.824], [13.494, 8.565, 3.904], [4.596, 1.744, 0.895], [6.013, 5.648, 9.235], [1.782, 0.267, 4.894], [6.898, 1.363, 10.211], [12.659, 13.078, 9.072], [5.589, 2.021, 13.174], [12.867, 12.277, 4.277], [12.226, 12.914, 2.359], [7.42, 3.31, 6.755], [9.104, 11.508, 1.57], [1.2, 5.552, 9.358], [1.488, 5.61, 12.941], [7.412, 4.714, 12.035], [11.278, 6.141, 8.787]], "Te": [[1.803, 2.003, 13.3], [1.786, 0.079, 2.484], [8.789, 10.942, 9.979], [4.65, 3.977, 1.888], [5.008, 10.871, 9.964], [13.755, 1.743, 11.703], [9.342, 6.135, 12.23], [11.977, 5.427, 5.662]]}}, "structure_relaxed_by_dft": {"cubic_cell_side_angstrom": 14.261, "positions_angstrom": {"Ge": [[12.3, 0.26, 6.115], [7.236, 12.66, 2.09], [2.183, 3.201, 5.236], [1.009, 5.156, 7.046], [6.946, 0.602, 4.561], [9.355, 1.88, 6.209], [7.43, 3.326, 14.252]], "S": [[3.594, 3.701, 10.697], [2.561, 6.48, 14.055], [12.103, 11.288, 8.925], [3.306, 1.298, 5.569], [11.454, 7.867, 9.364], [11.303, 12.63, 5.311], [13.938, 13.724, 7.46], [2.852, 11.267, 1.046], [8.53, 14.094, 5.911], [4.84, 10.866, 0.682], [0.339, 3.114, 6.483], [1.406, 13.131, 12.147], [7.127, 3.851, 2.117], [3.038, 5.098, 6.029], [3.977, 9.253, 3.955], [2.705, 11.628, 9.463], [10.723, 5.103, 12.296], [13.104, 7.735, 12.331], [1.876, 3.429, 9.665], [12.858, 5.012, 3.162], [5.84, 12.628, 0.316], [7.537, 8.162, 7.098], [2.636, 14.072, 13.407], [11.128, 1.624, 7.5], [13.81, 6.711, 6.314], [1.571, 3.334, 3.05], [9.176, 5.678, 8.7], [8.336, 9.284, 10.802], [7.695, 6.914, 3.081], [2.142, 13.445, 10.213], [8.231, 8.808, 3.478], [10.16, 11.285, 8.347], [8.395, 0.493, 11.648], [13.719, 5.83, 12.831], [9.807, 14.171, 10.277], [5.067, 4.058, 9.274], [12.789, 0.783, 14.158], [10.524, 11.131, 12.165], [6.15, 12.275, 8.21], [0.13, 8.707, 1.508], [7.815, 0.517, 2.465], [6.391, 11.81, 3.989], [7.213, 9.671, 12.493], [6.478, 2.744, 5.246], [11.957, 12.482, 12.347], [5.934, 8.103, 12.625], [5.555, 7.641, 7.015], [5.743, 6.576, 3.798], [2.817, 8.486, 13.614], [8.106, 9.588, 1.469], [2.459, 8.7, 5.229], [0.587, 5.198, 3.116], [12.891, 1.452, 4.282], [10.032, 3.183, 12.326], [0.756, 9.661, 4.62], [9.609, 2.678, 0.011], [13.716, 11.925, 1.127], [5.432, 14.234, 8.249], [2.671, 12.035, 2.897], [13.242, 7.976, 10.276], [11.164, 14.036, 13.619], [11.04, 1.449, 3.415], [3.991, 8.532, 11.947], [4.848, 7.432, 8.938], [8.542, 6.398, 6.839], [9.901, 2.939, 4.273], [5.228, 13.43, 4.518], [13.057, 10.0, 0.667], [4.374, 7.651, 2.724], [5.418, 0.655, 10.145], [13.883, 8.387, 3.475], [4.671, 1.659, 1.094], [5.852, 5.866, 9.788], [1.691, 0.161, 4.95], [7.136, 1.728, 10.6], [12.806, 13.23, 9.102], [5.706, 1.983, 13.596], [12.935, 12.052, 4.271], [12.333, 12.713, 2.33], [7.545, 2.935, 7.01], [9.051, 11.364, 1.652], [1.018, 5.28, 9.284], [1.48, 5.735, 12.496], [7.143, 4.962, 12.756], [11.185, 5.87, 8.681]], "Te": [[1.77, 2.229, 13.589], [1.8, 0.076, 2.542], [8.832, 11.838, 10.412], [4.704, 3.834, 2.2], [4.996, 11.171, 10.043], [13.787, 2.012, 12.19], [8.947, 6.345, 13.448], [12.032, 5.337, 5.523]]}}, "run_times": ["melt and quench on a learned NEP in LAMMPS, and an anneal on PET-MAD-S 1.6, 6 runs (100 atoms): 1,304 to 2,465 s each on 4 vCPUs (AMD EPYC).", "r²SCAN+rVV10 relaxation in VASP, 6 runs (100 atoms): 439 to 5,824 s each on 16 vCPUs (AMD EPYC, Intel Xeon).", "r²SCAN response to a field in VASP, 4 runs (100 atoms): 1,676 to 4,595 s each on 16 vCPUs (AMD EPYC, Intel Xeon).", "r²SCAN+rVV10 force constants in VASP, 3 runs (100 atoms): 639 to 868 s each on 16 vCPUs (AMD EPYC).", "r²SCAN+rVV10 elastic constants in VASP, 6 runs (100 atoms): 1,144 to 2,323 s each on 16 vCPUs (AMD EPYC, Intel Xeon).", "HSE06 levels in VASP, 4 runs (100 atoms): 177 to 220 s each on 16 vCPUs (AMD EPYC, Intel Xeon).", "r²SCAN optical spectrum in VASP, 4 runs (100 atoms): 387 to 641 s each on 16 vCPUs (AMD EPYC, Intel Xeon).", "r²SCAN+rVV10 force constants in VASP, with no result: 244 s on 16 vCPUs (Intel Xeon)."]}